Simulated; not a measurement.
{"formula": "Zr5Co2Cu", "space_group": "I4/mcm", "property": "altermagnetism and spin splitting", "method": {"name": "r²SCAN", "program": "dft", "known_error": "Its classing of a given order agreed with a second analysis for all 137 antiferromagnets in our tests, so it is as sure as the calculated order and structure."}, "notes": ["The remaining notes are on the crystal's structure and ground state.", "r²SCAN puts the magnetic metals Cr, Fe and Co too low in energy beside many of their compounds, so one that has been made can seem unstable, most of all where that element is among its competing phases."], "caution": "Some of these results are doubtful; see the notes after them.", "values": {"is_altermagnet": false, "largest_spin_moment_within_a_sphere_μB": 0.76, "best_other_order_less_best_altermagnet_meV_per_magnetic_atom": -3.8}, "structure": {"cell": {"a": 7.287, "c": 11.03}, "sites": [["Zr", "4c", 0, 0, 0], ["Zr", "16l", 0.1564, 0.6564, 0.1433], ["Co", "8h", 0.3693, 0.8693, 0], ["Cu", "4a", 0, 0, 0.25]], "relaxed_in": "r²SCAN", "starting_structure": "a calculated one from the Alexandria database"}, "ground_state": {"method": "r²SCAN", "program": "dft", "energy_above_hull_meV_per_atom": 81, "magnetic_order": "antiferromagnetic"}, "notes_on_the_results": {"notes": ["In the calculated order, spins are parallel out to 2.69 Å, and opposed in all of the Co–Co pairs at 4.04 Å and in none at 5.71 Å. The real crystal's pattern can be another.", "It isn't an altermagnet, since a translation takes one spin's atoms to the other's, which makes the two spins' bands the same at every k-point. Of the orders that were searched, the best altermagnet lies within 4 meV per Co of it, which is too close to rank. That compares the best order of each sort on the structure and k-points of the search's rougher runs, and so leaves out what each gains by relaxing.", "The remaining notes are on the crystal's structure and ground state.", "DFT often gives a metal weak moments that the real one lacks, so this one's may not be real."]}}